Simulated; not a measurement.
{"material": "amorphous Al₀.₉Hf₀.₁O₁.₅₅ on Si", "family": "amorphous insulators on silicon, germanium and other cubic channels", "design": {"channel": "Si", "host": "Al", "guest": "Hf", "share": 0.1, "nitrogen": 0}, "what": "one periodic stack of amorphous Al₀.₉Hf₀.₁O₁.₅₅ and Si(001), with two interfaces", "formula": "Al46Hf5O95Si88", "method": "A stack is periodic, with two abrupt interfaces on Si(001), and has no native oxide, interlayer, hydrogen or fixed charge. The insulator has just enough extra anions to take the electrons of the faces' cut bonds. The insulator was melted and quenched between the faces by the learned potential PET-MAD, with every mass set to 25 u, under restraints that keep the channel whole, its back bonds free of anions, the anions apart and the film unpolarised. Then r²SCAN relaxed it for up to about eight steps at one k-point, with the channel's inner planes held, and lined up the two sides by the potentials at their atoms. The insulator's edges are medians over 6 cells of the glass alone, which PET-MAD quenched and r²SCAN relaxed. They are from PBE0 with 1/ε∞ of exact exchange, in one snapshot of PET-MAD's zero-point and 300 K vibrations. The channel's edges are HSE06's at r²SCAN's lattice, with the valence edge raised as spin–orbit coupling raises r²SCAN's. The code is our DFT code, but for the channel's lattice and spin–orbit shift and the glass's ε∞, which are VASP's.", "check_against_measurements": {"summary": "This method failed its check, against internal photoemission from one group on 12 channels and photoemission from seven groups on silicon. Between channels, a change in the insulator's conduction edge over the channel's valence edge was 0.68 eV off (root mean square), where 0.5 was allowed and predicting no change gives 0.70. A change of insulator was 0.69 eV off for electrons, against 0.64, and 0.87 for holes, against 0.92. Without silica, both were about twice as far off as predicting no change. Against internal photoemission, the conduction edges of insulators other than silica lay 0.5 eV too low on silicon, on average, and 0.5 eV too high on germanium. Barriers for holes were 0.7 eV too high on average, and Al₂O₃'s and HfO₂'s on silicon 0.9 to 2.3 eV too high. Nine of the alloy channels weren't compared, SiGe among them. The channel's gap, which the barrier for electrons subtracts, is unchecked, as are the density, the permittivity and the bonds.", "properties": {}}, "caveats": ["The potential feels no long-range field, and it sets where the ions near the interface end up, and so the interface's dipole. Melting eight pairs again in r²SCAN moved their mean barriers by up to 0.7 eV, and the standard errors leave that out.", "A stack has a gap if r²SCAN gives it over 0.3 eV at its one k-point. The others are averaged in, and the mean is unsound if they are the majority.", "By our own rule, a cell is partly crystallised if its cations' strongest Bragg peak is over half a perfect crystal's. Glassy ones have 0.15 to 0.4 of it, and some lie between.", "The hybrid's gaps of these glasses can miss those of real films by about 2 eV either way. Silica's is 9.9 eV against a measured 8.9 (Afanas'ev and Stesmans, 2000)."], "why_null": "On silicon, melts by this potential put the conduction edges of Al₂O₃, AlN and ZrO₂ 0.9 to 1.7 eV below those from internal photoemission, so such melts' barriers are left null where the cations are mostly Al or mostly Zr.", "against_photoemission": "This very pair wasn't compared. In the check's Al₂O₃ on Si, the insulator's conduction edge over the channel's valence edge is 1.37 eV below the median of 4 series of measurements (whose values span 0.6 eV), and the barrier for holes is 1.87 eV above the median of 6 series of measurements (whose values span 1.0 eV). This design may miss by another amount.", "this_stack": {"electron_barrier_ev": null, "hole_barrier_ev": null, "r2scan_gap_at_one_k_point_ev": 1.294}, "mean_of_all_stacks": {"electron_barrier_ev": null, "hole_barrier_ev": null, "percent_with_a_gap": 90.0}, "partly_crystallised": false, "strongest_bragg_peak_of_the_cations": 0.273, "mean_atom_of_the_channel_faces": {"bonds_to_insulator_anions": 2.0, "bonds_to_insulator_cations": 0.0, "bonds_along_the_face": 0.0, "share_with_under_four_bonds": 0.0}, "largest_force_left_ev_angstrom": 0.072, "quench_ps": 13.8, "structure_from_learned_potential": {"lattice_angstrom": [[10.88, 0.0, 0.0], [0.0, 10.88, 0.0], [0.0, 0.0, 30.286]], "sites_fractional": [["Si", 0.9783, 0.9978, 0.4586], ["Si", 0.2713, 0.2861, 0.4473], ["Si", 0.982, 0.4928, 0.4464], ["Si", 0.3091, 0.7735, 0.4529], ["Si", 0.5074, 0.9949, 0.439], ["Si", 0.7779, 0.2745, 0.451], ["Si", 0.4943, 0.4738, 0.446], ["Si", 0.7667, 0.7955, 0.4479], ["Si", 0.128, 0.3872, 0.4029], ["Si", 0.3719, 0.1312, 0.4047], ["Si", 0.1334, 0.8797, 0.416], ["Si", 0.3893, 0.6262, 0.4035], ["Si", 0.6315, 0.3666, 0.4029], ["Si", 0.8821, 0.1282, 0.4065], ["Si", 0.6375, 0.8838, 0.3951], ["Si", 0.8724, 0.6388, 0.4064], ["Si", 0.0051, 0.253, 0.3601], ["Si", 0.2468, 0.9997, 0.3624], ["Si", 0.0084, 0.7566, 0.3633], ["Si", 0.2556, 0.5078, 0.3588], ["Si", 0.5008, 0.2483, 0.3587], ["Si", 0.7618, 0.013, 0.3566], ["Si", 0.5064, 0.7517, 0.3571], ["Si", 0.7515, 0.5052, 0.3604], ["Si", 0.125, 0.125, 0.3143], ["Si", 0.375, 0.375, 0.3143], ["Si", 0.125, 0.625, 0.3143], ["Si", 0.375, 0.875, 0.3143], ["Si", 0.625, 0.125, 0.3143], ["Si", 0.875, 0.375, 0.3143], ["Si", 0.625, 0.625, 0.3143], ["Si", 0.875, 0.875, 0.3143], ["Si", 0.0, 0.0, 0.2694], ["Si", 0.25, 0.25, 0.2694], ["Si", 0.0, 0.5, 0.2694], ["Si", 0.25, 0.75, 0.2694], ["Si", 0.5, 0.0, 0.2694], ["Si", 0.75, 0.25, 0.2694], ["Si", 0.5, 0.5, 0.2694], ["Si", 0.75, 0.75, 0.2694], ["Si", 0.125, 0.375, 0.2245], ["Si", 0.375, 0.125, 0.2245], ["Si", 0.125, 0.875, 0.2245], ["Si", 0.375, 0.625, 0.2245], ["Si", 0.625, 0.375, 0.2245], ["Si", 0.875, 0.125, 0.2245], ["Si", 0.625, 0.875, 0.2245], ["Si", 0.875, 0.625, 0.2245], ["Si", 0.0, 0.25, 0.1796], ["Si", 0.25, 0.0, 0.1796], ["Si", 0.0, 0.75, 0.1796], ["Si", 0.25, 0.5, 0.1796], ["Si", 0.5, 0.25, 0.1796], ["Si", 0.75, 0.0, 0.1796], ["Si", 0.5, 0.75, 0.1796], ["Si", 0.75, 0.5, 0.1796], ["Si", 0.125, 0.125, 0.1347], ["Si", 0.375, 0.375, 0.1347], ["Si", 0.125, 0.625, 0.1347], ["Si", 0.375, 0.875, 0.1347], ["Si", 0.625, 0.125, 0.1347], ["Si", 0.875, 0.375, 0.1347], ["Si", 0.625, 0.625, 0.1347], ["Si", 0.875, 0.875, 0.1347], ["Si", 0.0009, 0.9975, 0.088], ["Si", 0.248, 0.2559, 0.0887], ["Si", 0.9971, 0.499, 0.0894], ["Si", 0.2476, 0.753, 0.087], ["Si", 0.4959, 0.0011, 0.0894], ["Si", 0.7546, 0.2489, 0.09], ["Si", 0.4945, 0.5002, 0.0895], ["Si", 0.7488, 0.7521, 0.0892], ["Si", 0.1206, 0.3788, 0.0421], ["Si", 0.3728, 0.1294, 0.0445], ["Si", 0.1258, 0.88, 0.0389], ["Si", 0.3644, 0.6176, 0.042], ["Si", 0.6293, 0.378, 0.048], ["Si", 0.8723, 0.1195, 0.0431], ["Si", 0.6205, 0.876, 0.0444], ["Si", 0.8681, 0.6191, 0.0447], ["Si", 0.0184, 0.2266, 0.0007], ["Si", 0.2382, 0.0328, 0.9932], ["Si", 0.9959, 0.7371, 0.0006], ["Si", 0.2061, 0.5303, 0.9927], ["Si", 0.5211, 0.2414, 0.0051], ["Si", 0.7175, 0.0238, 0.9981], ["Si", 0.5165, 0.7232, 0.0037], ["Si", 0.7219, 0.5156, 0.9975], ["O", 0.6416, 0.5641, 0.8108], ["O", 0.3911, 0.5285, 0.7994], ["O", 0.1951, 0.1848, 0.5745], ["Al", 0.6019, 0.5586, 0.7084], ["Al", 0.6519, 0.5051, 0.5378], ["O", 0.0455, 0.3788, 0.8778], ["O", 0.5524, 0.9048, 0.5532], ["O", 0.6873, 0.0122, 0.6584], ["O", 0.8214, 0.2144, 0.7045], ["Al", 0.3369, 0.5115, 0.7449], ["O", 0.0265, 0.5363, 0.4944], ["O", 0.8798, 0.3845, 0.4525], ["O", 0.5874, 0.788, 0.6321], ["O", 0.4558, 0.7728, 0.9594], ["O", 0.4779, 0.6847, 0.8616], ["O", 0.8836, 0.8558, 0.6138], ["O", 0.53, 0.7005, 0.7271], ["Al", 0.1923, 0.183, 0.8614], ["Al", 0.1999, 0.6507, 0.616], ["O", 0.6951, 0.0833, 0.5684], ["Al", 0.9469, 0.0102, 0.8545], ["Al", 0.8928, 0.5385, 0.6978], ["O", 0.4678, 0.4549, 0.7152], ["O", 0.5105, 0.3196, 0.7927], ["O", 0.5286, 0.1468, 0.8997], ["O", 0.2637, 0.6535, 0.7396], ["Al", 0.9676, 0.9889, 0.6366], ["O", 0.1816, 0.5316, 0.8409], ["Hf", 0.5114, 0.7562, 0.5184], ["Al", 0.4563, 0.2921, 0.909], ["Al", 0.5237, 0.6463, 0.6201], ["Al", 0.2432, 0.9305, 0.8105], ["O", 0.7556, 0.5267, 0.7305], ["Al", 0.4269, 0.0621, 0.7], ["O", 0.3024, 0.0092, 0.9457], ["Al", 0.5227, 0.4554, 0.8228], ["Al", 0.4182, 0.7845, 0.9061], ["O", 0.8719, 0.8909, 0.4685], ["O", 0.2666, 0.0402, 0.8524], ["Hf", 0.7924, 0.2434, 0.5677], ["O", 0.3444, 0.0432, 0.6493], ["O", 0.7562, 0.7396, 0.8812], ["O", 0.4421, 0.155, 0.5404], ["Al", 0.387, 0.0498, 0.8977], ["Al", 0.716, 0.4047, 0.8972], ["Al", 0.0821, 0.2067, 0.531], ["O", 0.778, 0.7947, 0.7279], ["Al", 0.9574, 0.7048, 0.6203], ["O", 0.312, 0.2367, 0.8936], ["O", 0.9597, 0.2803, 0.9558], ["O", 0.2618, 0.7298, 0.8952], ["O", 0.355, 0.826, 0.7897], ["Al", 0.0916, 0.406, 0.821], ["O", 0.7868, 0.9925, 0.8684], ["O", 0.8104, 0.5391, 0.5577], ["Al", 0.9261, 0.2509, 0.6573], ["Al", 0.8309, 0.8614, 0.9184], ["O", 0.7501, 0.2496, 0.5028], ["O", 0.1761, 0.4897, 0.639], ["O", 0.9079, 0.9911, 0.798], ["Al", 0.754, 0.4858, 0.6153], ["Hf", 0.6907, 0.9137, 0.6066], ["O", 0.1034, 0.6401, 0.9828], ["O", 0.3151, 0.1648, 0.7277], ["O", 0.9729, 0.3935, 0.6977], ["O", 0.5946, 0.0493, 0.4768], ["O", 0.7507, 0.4609, 0.9485], ["O", 0.9962, 0.6303, 0.7254], ["O", 0.5554, 0.3997, 0.8785], ["Al", 0.8722, 0.6337, 0.8637], ["Al", 0.013, 0.0024, 0.7498], ["O", 0.1656, 0.0244, 0.7736], ["O", 0.1262, 0.9998, 0.6321], ["O", 0.986, 0.8882, 0.8889], ["O", 0.5668, 0.6291, 0.5636], ["O", 0.7006, 0.0234, 0.7491], ["Al", 0.7376, 0.9803, 0.8068], ["O", 0.0258, 0.1827, 0.7494], ["O", 0.6491, 0.8406, 0.802], ["O", 0.4706, 0.322, 0.9639], ["Al", 0.3956, 0.3014, 0.7051], ["O", 0.967, 0.4209, 0.786], ["O", 0.6202, 0.1363, 0.9878], ["O", 0.0953, 0.238, 0.6589], ["O", 0.3365, 0.7107, 0.5011], ["O", 0.6596, 0.3812, 0.5755], ["O", 0.0369, 0.8388, 0.7468], ["O", 0.0147, 0.0817, 0.5019], ["Al", 0.6285, 0.8431, 0.7404], ["O", 0.3414, 0.3994, 0.5634], ["O", 0.4625, 0.9178, 0.8817], ["Hf", 0.6313, 0.2145, 0.7667], ["Al", 0.1248, 0.5139, 0.898], ["Al", 0.6297, 0.7155, 0.8393], ["Al", 0.9066, 0.7409, 0.7558], ["Al", 0.1378, 0.3838, 0.6801], ["O", 0.2137, 0.251, 0.4967], ["O", 0.528, 0.1949, 0.7082], ["O", 0.1843, 0.2725, 0.8116], ["O", 0.8595, 0.5931, 0.6445], ["O", 0.7532, 0.978, 0.9481], ["O", 0.9744, 0.3245, 0.5477], ["O", 0.4854, 0.925, 0.7229], ["O", 0.8383, 0.3509, 0.6247], ["Al", 0.9724, 0.5024, 0.5468], ["Al", 0.3245, 0.4346, 0.6173], ["O", 0.3289, 0.2989, 0.6509], ["O", 0.7683, 0.3295, 0.7783], ["O", 0.9355, 0.0012, 0.6951], ["O", 0.3751, 0.5869, 0.6274], ["O", 0.624, 0.5411, 0.6495], ["Al", 0.945, 0.2644, 0.9006], ["Al", 0.2546, 0.9009, 0.6414], ["O", 0.4236, 0.8796, 0.4618], ["O", 0.812, 0.4835, 0.8592], ["O", 0.6523, 0.1153, 0.8224], ["O", 0.572, 0.5216, 0.4886], ["O", 0.0176, 0.6401, 0.8904], ["O", 0.8727, 0.6549, 0.8051], ["Al", 0.7826, 0.0555, 0.7003], ["Al", 0.5647, 0.0637, 0.5329], ["Al", 0.1281, 0.7373, 0.7127], ["O", 0.3832, 0.38, 0.4611], ["O", 0.6688, 0.7556, 0.4861], ["Al", 0.9132, 0.3013, 0.7474], ["O", 0.2234, 0.4845, 0.9412], ["O", 0.2605, 0.8421, 0.6967], ["O", 0.2395, 0.3888, 0.7276], ["O", 0.1245, 0.1293, 0.9839], ["Al", 0.3827, 0.791, 0.7318], ["O", 0.9102, 0.782, 0.96], ["Al", 0.6793, 0.1176, 0.8816], ["Al", 0.1858, 0.1844, 0.7616], ["Al", 0.7989, 0.4959, 0.7947], ["O", 0.0888, 0.7276, 0.6545], ["Al", 0.2153, 0.1491, 0.6318], ["O", 0.7801, 0.2499, 0.8908], ["Al", 0.1056, 0.7794, 0.8844], ["Hf", 0.306, 0.6759, 0.8289], ["O", 0.623, 0.6258, 0.9882], ["O", 0.0272, 0.1435, 0.8712], ["Al", 0.3243, 0.2532, 0.5443], ["O", 0.9031, 0.1285, 0.6162], ["O", 0.2727, 0.7898, 0.6017], ["O", 0.0473, 0.6187, 0.5812], ["O", 0.153, 0.8054, 0.8294]]}, "structure_after_r2scan": {"lattice_angstrom": [[10.88, 0.0, 0.0], [0.0, 10.88, 0.0], [0.0, 0.0, 30.286]], "sites_fractional": [["Si", 0.9761, 0.9949, 0.458], ["Si", 0.2694, 0.2835, 0.448], ["Si", 0.9795, 0.4898, 0.4475], ["Si", 0.3044, 0.7706, 0.453], ["Si", 0.5045, 0.9909, 0.4399], ["Si", 0.7753, 0.2728, 0.4512], ["Si", 0.4878, 0.4744, 0.4461], ["Si", 0.7665, 0.7929, 0.4481], ["Si", 0.1253, 0.3846, 0.4039], ["Si", 0.3708, 0.1292, 0.4057], ["Si", 0.1319, 0.8795, 0.4162], ["Si", 0.3845, 0.6262, 0.4033], ["Si", 0.6289, 0.3679, 0.4041], ["Si", 0.8793, 0.1269, 0.4069], ["Si", 0.636, 0.8822, 0.3959], ["Si", 0.8724, 0.6371, 0.4071], ["Si", 0.0032, 0.2512, 0.3601], ["Si", 0.2465, 0.9991, 0.3622], ["Si", 0.007, 0.7557, 0.3632], ["Si", 0.253, 0.5047, 0.3588], ["Si", 0.5, 0.248, 0.3593], ["Si", 0.76, 0.0111, 0.3566], ["Si", 0.5052, 0.7504, 0.3572], ["Si", 0.7511, 0.5044, 0.3607], ["Si", 0.125, 0.125, 0.3143], ["Si", 0.375, 0.375, 0.3143], ["Si", 0.125, 0.625, 0.3143], ["Si", 0.375, 0.875, 0.3143], ["Si", 0.625, 0.125, 0.3143], ["Si", 0.875, 0.375, 0.3143], ["Si", 0.625, 0.625, 0.3143], ["Si", 0.875, 0.875, 0.3143], ["Si", 0.0, 0.0, 0.2694], ["Si", 0.25, 0.25, 0.2694], ["Si", 0.0, 0.5, 0.2694], ["Si", 0.25, 0.75, 0.2694], ["Si", 0.5, 0.0, 0.2694], ["Si", 0.75, 0.25, 0.2694], ["Si", 0.5, 0.5, 0.2694], ["Si", 0.75, 0.75, 0.2694], ["Si", 0.125, 0.375, 0.2245], ["Si", 0.375, 0.125, 0.2245], ["Si", 0.125, 0.875, 0.2245], ["Si", 0.375, 0.625, 0.2245], ["Si", 0.625, 0.375, 0.2245], ["Si", 0.875, 0.125, 0.2245], ["Si", 0.625, 0.875, 0.2245], ["Si", 0.875, 0.625, 0.2245], ["Si", 0.0, 0.25, 0.1796], ["Si", 0.25, 0.0, 0.1796], ["Si", 0.0, 0.75, 0.1796], ["Si", 0.25, 0.5, 0.1796], ["Si", 0.5, 0.25, 0.1796], ["Si", 0.75, 0.0, 0.1796], ["Si", 0.5, 0.75, 0.1796], ["Si", 0.75, 0.5, 0.1796], ["Si", 0.125, 0.125, 0.1347], ["Si", 0.375, 0.375, 0.1347], ["Si", 0.125, 0.625, 0.1347], ["Si", 0.375, 0.875, 0.1347], ["Si", 0.625, 0.125, 0.1347], ["Si", 0.875, 0.375, 0.1347], ["Si", 0.625, 0.625, 0.1347], ["Si", 0.875, 0.875, 0.1347], ["Si", 0.0007, 0.997, 0.0885], ["Si", 0.2489, 0.254, 0.0891], ["Si", 0.9976, 0.498, 0.0898], ["Si", 0.2473, 0.7515, 0.0873], ["Si", 0.4968, 0.9998, 0.0898], ["Si", 0.7541, 0.2484, 0.0903], ["Si", 0.4939, 0.5002, 0.0898], ["Si", 0.749, 0.7505, 0.0895], ["Si", 0.1199, 0.3758, 0.0429], ["Si", 0.3712, 0.125, 0.0449], ["Si", 0.1233, 0.8769, 0.0396], ["Si", 0.3629, 0.6157, 0.0419], ["Si", 0.6265, 0.3758, 0.0486], ["Si", 0.871, 0.1176, 0.0438], ["Si", 0.6198, 0.8735, 0.0449], ["Si", 0.8662, 0.6152, 0.0452], ["Si", 0.0169, 0.224, 0.0019], ["Si", 0.234, 0.0279, 0.9953], ["Si", 0.9941, 0.7331, 0.002], ["Si", 0.204, 0.526, 0.994], ["Si", 0.5192, 0.2373, 0.0063], ["Si", 0.7167, 0.021, 0.9993], ["Si", 0.5154, 0.7219, 0.0044], ["Si", 0.7189, 0.5125, 0.9987], ["O", 0.6341, 0.5547, 0.8123], ["O", 0.3844, 0.5206, 0.8005], ["O", 0.1858, 0.1764, 0.5754], ["Al", 0.5931, 0.548, 0.7093], ["Al", 0.6453, 0.4998, 0.5381], ["O", 0.0391, 0.3685, 0.879], ["O", 0.5473, 0.8897, 0.5542], ["O", 0.6757, 0.0012, 0.6592], ["O", 0.8121, 0.2043, 0.7057], ["Al", 0.3285, 0.5025, 0.746], ["O", 0.0244, 0.5315, 0.496], ["O", 0.8752, 0.3843, 0.4563], ["O", 0.5772, 0.7785, 0.6349], ["O", 0.4571, 0.7712, 0.9595], ["O", 0.4708, 0.6766, 0.8636], ["O", 0.8727, 0.8448, 0.615], ["O", 0.52, 0.6892, 0.7286], ["Al", 0.1799, 0.1726, 0.8637], ["Al", 0.1888, 0.6398, 0.6172], ["O", 0.685, 0.075, 0.5703], ["Al", 0.9374, 0.001, 0.8551], ["Al", 0.8832, 0.5273, 0.6986], ["O", 0.459, 0.4443, 0.7166], ["O", 0.504, 0.3099, 0.7932], ["O", 0.5211, 0.1358, 0.901], ["O", 0.2531, 0.6425, 0.7398], ["Al", 0.9569, 0.9785, 0.6374], ["O", 0.1769, 0.5202, 0.8429], ["Hf", 0.5097, 0.7423, 0.5162], ["Al", 0.4495, 0.2814, 0.9101], ["Al", 0.5146, 0.6373, 0.621], ["Al", 0.2328, 0.9183, 0.812], ["O", 0.7465, 0.5151, 0.7315], ["Al", 0.418, 0.0519, 0.7012], ["O", 0.2967, 0.9984, 0.9477], ["Al", 0.5154, 0.4455, 0.8234], ["Al", 0.4095, 0.78, 0.9073], ["O", 0.8706, 0.8886, 0.4693], ["O", 0.2486, 0.0278, 0.8545], ["Hf", 0.7824, 0.2348, 0.5676], ["O", 0.3321, 0.0343, 0.6513], ["O", 0.75, 0.7301, 0.8824], ["O", 0.4325, 0.1395, 0.5442], ["Al", 0.3749, 0.0429, 0.8987], ["Al", 0.707, 0.3966, 0.8989], ["Al", 0.0767, 0.2012, 0.5309], ["O", 0.7678, 0.7832, 0.7297], ["Al", 0.9475, 0.6941, 0.6211], ["O", 0.3055, 0.2209, 0.895], ["O", 0.9557, 0.2766, 0.9571], ["O", 0.2538, 0.7227, 0.897], ["O", 0.3454, 0.8144, 0.7907], ["Al", 0.0851, 0.3963, 0.8222], ["O", 0.7773, 0.982, 0.869], ["O", 0.8038, 0.5316, 0.5585], ["Al", 0.9164, 0.2416, 0.6579], ["Al", 0.8249, 0.8535, 0.9197], ["O", 0.7453, 0.244, 0.5033], ["O", 0.1683, 0.4798, 0.641], ["O", 0.8977, 0.9834, 0.7987], ["Al", 0.7446, 0.4765, 0.6156], ["Hf", 0.6801, 0.9016, 0.6077], ["O", 0.1018, 0.6364, 0.9839], ["O", 0.3081, 0.154, 0.7308], ["O", 0.9641, 0.3827, 0.6988], ["O", 0.5883, 0.0436, 0.4791], ["O", 0.7448, 0.4566, 0.9495], ["O", 0.9862, 0.619, 0.7264], ["O", 0.5469, 0.3902, 0.8792], ["Al", 0.8653, 0.6227, 0.8652], ["Al", 0.0028, 0.9913, 0.7506], ["O", 0.1552, 0.0119, 0.7749], ["O", 0.1156, 0.989, 0.6329], ["O", 0.9778, 0.8781, 0.8889], ["O", 0.5637, 0.6227, 0.5655], ["O", 0.6909, 0.0136, 0.75], ["Al", 0.7276, 0.9708, 0.8075], ["O", 0.0171, 0.1717, 0.7506], ["O", 0.6393, 0.8309, 0.8033], ["O", 0.4672, 0.3153, 0.9645], ["Al", 0.3869, 0.2906, 0.7073], ["O", 0.9603, 0.4103, 0.7872], ["O", 0.6205, 0.1343, 0.9889], ["O", 0.0855, 0.227, 0.6602], ["O", 0.3312, 0.7055, 0.5011], ["O", 0.6509, 0.3741, 0.5752], ["O", 0.0268, 0.8278, 0.7479], ["O", 0.0104, 0.0766, 0.5023], ["Al", 0.6184, 0.8315, 0.7414], ["O", 0.3355, 0.3867, 0.566], ["O", 0.4465, 0.9111, 0.8799], ["Hf", 0.6245, 0.2048, 0.7672], ["Al", 0.1184, 0.503, 0.8997], ["Al", 0.6221, 0.7057, 0.8408], ["Al", 0.8973, 0.7293, 0.7568], ["Al", 0.1312, 0.3718, 0.6815], ["O", 0.2112, 0.2454, 0.4976], ["O", 0.5188, 0.1845, 0.7092], ["O", 0.1743, 0.2599, 0.8135], ["O", 0.8505, 0.5822, 0.6454], ["O", 0.7502, 0.9729, 0.9491], ["O", 0.9683, 0.3176, 0.549], ["O", 0.4755, 0.9143, 0.7243], ["O", 0.8264, 0.3407, 0.6259], ["Al", 0.9657, 0.4935, 0.547], ["Al", 0.3164, 0.424, 0.6194], ["O", 0.3164, 0.2895, 0.6537], ["O", 0.7616, 0.3194, 0.7797], ["O", 0.9246, 0.9906, 0.696], ["O", 0.3676, 0.5756, 0.6289], ["O", 0.6153, 0.5312, 0.6505], ["Al", 0.9357, 0.2572, 0.9024], ["Al", 0.2443, 0.891, 0.6428], ["O", 0.4227, 0.8731, 0.4624], ["O", 0.8046, 0.4724, 0.8604], ["O", 0.6457, 0.1078, 0.8234], ["O", 0.5599, 0.5287, 0.4901], ["O", 0.0108, 0.6288, 0.8917], ["O", 0.8654, 0.6434, 0.8063], ["Al", 0.7716, 0.0456, 0.7007], ["Al", 0.5555, 0.0493, 0.5348], ["Al", 0.118, 0.7263, 0.7137], ["O", 0.3803, 0.3781, 0.4631], ["O", 0.6728, 0.7507, 0.4876], ["Al", 0.9057, 0.2912, 0.7484], ["O", 0.219, 0.4769, 0.9426], ["O", 0.2494, 0.8331, 0.6982], ["O", 0.2307, 0.3786, 0.7297], ["O", 0.1229, 0.1269, 0.9846], ["Al", 0.3723, 0.7805, 0.7327], ["O", 0.909, 0.7774, 0.9609], ["Al", 0.6717, 0.1082, 0.8828], ["Al", 0.1766, 0.1718, 0.7637], ["Al", 0.7917, 0.4851, 0.7962], ["O", 0.0776, 0.7171, 0.6559], ["Al", 0.2039, 0.1384, 0.6323], ["O", 0.7709, 0.2414, 0.893], ["Al", 0.0972, 0.7689, 0.8856], ["Hf", 0.2995, 0.6663, 0.8311], ["O", 0.6227, 0.6247, 0.9894], ["O", 0.0153, 0.1342, 0.8733], ["Al", 0.3177, 0.2417, 0.5458], ["O", 0.8935, 0.1186, 0.6176], ["O", 0.2637, 0.7779, 0.6043], ["O", 0.0396, 0.6081, 0.5829], ["O", 0.1447, 0.791, 0.8304]]}, "definitions": "The barrier for holes is the channel's valence edge less the insulator's, and that for electrons is the insulator's conduction edge less the channel's. By our own rule, the glass's valence edge passes over one filled level for every 20 anions, which in oxides usually puts it 0.2 to 0.7 eV under the highest, and with nitrogen can put it further. Its conduction edge passes over up to as many empty levels that are spread over fewer than ten atoms.", "run_times": ["r²SCAN and HSE06 on the channel's crystal in our DFT code (8 atoms): 26 s on 16 vCPUs (Intel Xeon).", "melt, quench and vibrations of the glass with PET-MAD, 6 runs (120 atoms): 1,011 to 3,952 s each on 4 vCPUs (AMD EPYC, Intel Xeon).", "r²SCAN relaxation of the glass in our DFT code, 6 runs (120 atoms): 106 to 282 s each on 16 vCPUs (AMD EPYC, Intel Xeon).", "levels of the glass in our DFT code, once with HSE06 and twice with dielectric-dependent PBE0, 6 runs (120 atoms): 231 to 403 s each on 16 vCPUs (AMD EPYC, Intel Xeon).", "melt and quench of the insulator on the channel with PET-MAD, 10 runs (234 atoms): 991 to 3,363 s each on 16 vCPUs (AMD EPYC).", "r²SCAN relaxation of the stack in our DFT code, 10 runs (234 atoms): 95 to 232 s each on 16 vCPUs (AMD EPYC, Intel Xeon)."]}